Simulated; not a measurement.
{"formula": "Lu2Si2O7", "space_group": "P2_1/c", "property": "infrared spectrum", "method": {"name": "r²SCAN, from the harmonic vibrations at Γ and the Born charges", "program": "dft", "known_error": "In our tests of r²SCAN on 200 measured infrared and Raman lines of 41 crystals, half of the frequencies were within 1.6% and nine in ten within 7%, soft ones worst, but no intensity was compared with a measurement."}, "notes": ["By symmetry, the optical modes are 15Ag + 15Bg, seen in Raman spectra alone; and 17Au + 16Bu, seen in infrared spectra alone.", "Only a few kinds of bond are examined in naming a mode's motion, so it may also stretch others.", "The lines are at their harmonic, transverse frequencies. Stability away from Γ wasn't calculated. Intensities are areas, averaged over directions and for a mole of the formula as it's written. A relative one has the largest as 100, and is null where symmetry forbids the line. Brackets give the direction of the field that is absorbed. Only the main shares of the kinetic energy are given.", "The remaining notes are on the crystal's structure and ground state.", "The gap in r²SCAN is typically 20 to 30% too narrow, by our tests."], "structure": {"cell": {"a": 4.703, "b": 10.629, "c": 5.492, "beta": 96.25}, "sites": [["Lu", "4e", 0.3912, 0.1512, 0.5925], ["Si", "4e", 0.1396, 0.613, 0.3534], ["O", "2a", 0, 0, 0], ["O", "4e", 0.1198, 0.2045, 0.2567], ["O", "4e", 0.2958, 0.5504, 0.1301], ["O", "4e", 0.3779, 0.684, 0.5412]], "relaxed_in": "r²SCAN", "starting_structure": "a calculated one from the Open Quantum Materials Database"}, "values": {"infrared_active_lines": 33, "strongest_line_cm-1": 912, "its_intensity_km_per_mol": 2130, "total_intensity_km_per_mol": 8905, "highest_polar_longitudinal_frequency_cm-1": 1177, "lines": [{"frequency_cm-1": 57, "symmetry": "Ag", "relative_intensity": null, "raman_active": true, "kinetic_energy": "Lu 80%"}, {"frequency_cm-1": 92, "symmetry": "Bg", "relative_intensity": null, "raman_active": true, "kinetic_energy": "Lu 97%"}, {"frequency_cm-1": 92, "symmetry": "Au (∥ b)", "relative_intensity": 0, "raman_active": false, "kinetic_energy": "Lu 93%"}, {"frequency_cm-1": 96, "symmetry": "Ag", "relative_intensity": null, "raman_active": true, "kinetic_energy": "Lu 94%"}, {"frequency_cm-1": 110, "symmetry": "Bu (⊥ b)", "relative_intensity": 2, "raman_active": false, "kinetic_energy": "O 68%, Lu 25%", "motion": "bends Si₂O₇ groups"}, {"frequency_cm-1": 115, "symmetry": "Au (∥ b)", "relative_intensity": 0, "raman_active": false, "kinetic_energy": "O 45%, Lu 40%, Si 15%"}, {"frequency_cm-1": 141, "symmetry": "Bg", "relative_intensity": null, "raman_active": true, "kinetic_energy": "Lu 89%"}, {"frequency_cm-1": 142, "symmetry": "Bu (⊥ b)", "relative_intensity": 0, "raman_active": false, "kinetic_energy": "O 48%, Lu 47%"}, {"frequency_cm-1": 150, "symmetry": "Au (∥ b)", "relative_intensity": 0, "raman_active": false, "kinetic_energy": "O 61%, Lu 32%"}, {"frequency_cm-1": 151, "symmetry": "Ag", "relative_intensity": null, "raman_active": true, "kinetic_energy": "Lu 88%"}, {"frequency_cm-1": 154, "symmetry": "Bu (⊥ b)", "relative_intensity": 5, "raman_active": false, "kinetic_energy": "O 55%, Lu 35%"}, {"frequency_cm-1": 165, "symmetry": "Bg", "relative_intensity": null, "raman_active": true, "kinetic_energy": "Lu 93%"}, {"frequency_cm-1": 175, "symmetry": "Au (∥ b)", "relative_intensity": 0, "raman_active": false, "kinetic_energy": "O 70%, Lu 23%", "motion": "bends Si₂O₇ groups"}, {"frequency_cm-1": 203, "symmetry": "Ag", "relative_intensity": null, "raman_active": true, "kinetic_energy": "O 89%", "motion": "turns Si₂O₇ groups"}, {"frequency_cm-1": 212, "symmetry": "Au (∥ b)", "relative_intensity": 7, "raman_active": false, "kinetic_energy": "O 64%, Si 23%", "motion": "shifts Si₂O₇ groups"}, {"frequency_cm-1": 212, "symmetry": "Bg", "relative_intensity": null, "raman_active": true, "kinetic_energy": "O 83%", "motion": "turns Si₂O₇ groups"}, {"frequency_cm-1": 216, "symmetry": "Bu (⊥ b)", "relative_intensity": 17, "raman_active": false, "kinetic_energy": "O 68%, Lu 21%"}, {"frequency_cm-1": 229, "symmetry": "Bu (⊥ b)", "relative_intensity": 7, "raman_active": false, "kinetic_energy": "O 83%", "motion": "bends Si₂O₇ groups"}, {"frequency_cm-1": 231, "symmetry": "Au (∥ b)", "relative_intensity": 0, "raman_active": false, "kinetic_energy": "O 82%", "motion": "bends Si₂O₇ groups"}, {"frequency_cm-1": 247, "symmetry": "Ag", "relative_intensity": null, "raman_active": true, "kinetic_energy": "O 79%", "motion": "turns Si₂O₇ groups"}, {"frequency_cm-1": 266, "symmetry": "Au (∥ b)", "relative_intensity": 12, "raman_active": false, "kinetic_energy": "O 76%", "motion": "shifts Si₂O₇ groups"}, {"frequency_cm-1": 267, "symmetry": "Bu (⊥ b)", "relative_intensity": 7, "raman_active": false, "kinetic_energy": "O 67%, Si 27%"}, {"frequency_cm-1": 281, "symmetry": "Bg", "relative_intensity": null, "raman_active": true, "kinetic_energy": "O 82%", "motion": "turns Si₂O₇ groups"}, {"frequency_cm-1": 310, "symmetry": "Bu (⊥ b)", "relative_intensity": 16, "raman_active": false, "kinetic_energy": "O 71%, Si 18%", "motion": "stretches Lu–O"}, {"frequency_cm-1": 316, "symmetry": "Ag", "relative_intensity": null, "raman_active": true, "kinetic_energy": "O 74%", "motion": "turns Si₂O₇ groups"}, {"frequency_cm-1": 331, "symmetry": "Bg", "relative_intensity": null, "raman_active": true, "kinetic_energy": "O 85%"}, {"frequency_cm-1": 339, "symmetry": "Ag", "relative_intensity": null, "raman_active": true, "kinetic_energy": "O 80%, Si 18%", "motion": "bends Si₂O₇ groups"}, {"frequency_cm-1": 356, "symmetry": "Au (∥ b)", "relative_intensity": 2, "raman_active": false, "kinetic_energy": "O 78%, Si 15%", "motion": "bends Si₂O₇ groups"}, {"frequency_cm-1": 373, "symmetry": "Bg", "relative_intensity": null, "raman_active": true, "kinetic_energy": "O 82%"}, {"frequency_cm-1": 389, "symmetry": "Au (∥ b)", "relative_intensity": 0, "raman_active": false, "kinetic_energy": "O 91%", "motion": "bends Si₂O₇ groups"}, {"frequency_cm-1": 413, "symmetry": "Bu (⊥ b)", "relative_intensity": 2, "raman_active": false, "kinetic_energy": "O 90%", "motion": "bends Si₂O₇ groups"}, {"frequency_cm-1": 422, "symmetry": "Ag", "relative_intensity": null, "raman_active": true, "kinetic_energy": "O 97%", "motion": "bends Si₂O₇ groups"}, {"frequency_cm-1": 428, "symmetry": "Ag", "relative_intensity": null, "raman_active": true, "kinetic_energy": "O 91%", "motion": "bends Si₂O₇ groups"}, {"frequency_cm-1": 431, "symmetry": "Bg", "relative_intensity": null, "raman_active": true, "kinetic_energy": "O 85%", "motion": "bends Si₂O₇ groups"}, {"frequency_cm-1": 441, "symmetry": "Bg", "relative_intensity": null, "raman_active": true, "kinetic_energy": "O 74%, Si 25%", "motion": "bends Si₂O₇ groups"}, {"frequency_cm-1": 442, "symmetry": "Bu (⊥ b)", "relative_intensity": 1, "raman_active": false, "kinetic_energy": "O 97%", "motion": "bends Si₂O₇ groups"}, {"frequency_cm-1": 467, "symmetry": "Bu (⊥ b)", "relative_intensity": 6, "raman_active": false, "kinetic_energy": "O 64%, Si 33%", "motion": "bends Si₂O₇ groups"}, {"frequency_cm-1": 471, "symmetry": "Au (∥ b)", "relative_intensity": 0, "raman_active": false, "kinetic_energy": "O 62%, Si 38%", "motion": "bends Si₂O₇ groups"}, {"frequency_cm-1": 477, "symmetry": "Ag", "relative_intensity": null, "raman_active": true, "kinetic_energy": "O 65%, Si 32%", "motion": "bends Si₂O₇ groups"}, {"frequency_cm-1": 490, "symmetry": "Bg", "relative_intensity": null, "raman_active": true, "kinetic_energy": "O 62%, Si 36%", "motion": "bends Si₂O₇ groups"}, {"frequency_cm-1": 495, "symmetry": "Au (∥ b)", "relative_intensity": 43, "raman_active": false, "kinetic_energy": "O 73%, Si 26%", "motion": "bends Si₂O₇ groups"}, {"frequency_cm-1": 510, "symmetry": "Bu (⊥ b)", "relative_intensity": 24, "raman_active": false, "kinetic_energy": "O 71%, Si 29%", "motion": "bends Si₂O₇ groups"}, {"frequency_cm-1": 511, "symmetry": "Ag", "relative_intensity": null, "raman_active": true, "kinetic_energy": "O 69%, Si 29%", "motion": "bends Si₂O₇ groups"}, {"frequency_cm-1": 518, "symmetry": "Au (∥ b)", "relative_intensity": 1, "raman_active": false, "kinetic_energy": "O 80%, Si 18%", "motion": "bends Si₂O₇ groups"}, {"frequency_cm-1": 568, "symmetry": "Au (∥ b)", "relative_intensity": 2, "raman_active": false, "kinetic_energy": "O 94%", "motion": "bends Si₂O₇ groups"}, {"frequency_cm-1": 576, "symmetry": "Bg", "relative_intensity": null, "raman_active": true, "kinetic_energy": "O 87%", "motion": "bends Si₂O₇ groups"}, {"frequency_cm-1": 580, "symmetry": "Bu (⊥ b)", "relative_intensity": 11, "raman_active": false, "kinetic_energy": "O 86%", "motion": "bends Si₂O₇ groups"}, {"frequency_cm-1": 667, "symmetry": "Bg", "relative_intensity": null, "raman_active": true, "kinetic_energy": "Si 52%, O 47%", "motion": "stretches Si–O symmetrically"}, {"frequency_cm-1": 667, "symmetry": "Ag", "relative_intensity": null, "raman_active": true, "kinetic_energy": "Si 62%, O 38%", "motion": "stretches Si–O symmetrically"}, {"frequency_cm-1": 841, "symmetry": "Au (∥ b)", "relative_intensity": 0, "raman_active": false, "kinetic_energy": "O 85%, Si 15%", "motion": "stretches Si–O"}, {"frequency_cm-1": 848, "symmetry": "Bu (⊥ b)", "relative_intensity": 36, "raman_active": false, "kinetic_energy": "O 83%, Si 17%", "motion": "stretches Si–O"}, {"frequency_cm-1": 885, "symmetry": "Au (∥ b)", "relative_intensity": 50, "raman_active": false, "kinetic_energy": "O 65%, Si 35%", "motion": "stretches Si–O antisymmetrically"}, {"frequency_cm-1": 907, "symmetry": "Ag", "relative_intensity": null, "raman_active": true, "kinetic_energy": "O 65%, Si 35%", "motion": "stretches Si–O antisymmetrically"}, {"frequency_cm-1": 912, "symmetry": "Bu (⊥ b)", "relative_intensity": 100, "raman_active": false, "kinetic_energy": "O 56%, Si 44%", "motion": "stretches Si–O antisymmetrically"}, {"frequency_cm-1": 914, "symmetry": "Ag", "relative_intensity": null, "raman_active": true, "kinetic_energy": "O 56%, Si 44%", "motion": "stretches Si–O antisymmetrically"}, {"frequency_cm-1": 914, "symmetry": "Bg", "relative_intensity": null, "raman_active": true, "kinetic_energy": "O 72%, Si 28%", "motion": "stretches Si–O"}, {"frequency_cm-1": 942, "symmetry": "Au (∥ b)", "relative_intensity": 0, "raman_active": false, "kinetic_energy": "O 62%, Si 38%", "motion": "stretches Si–O antisymmetrically"}, {"frequency_cm-1": 943, "symmetry": "Bg", "relative_intensity": null, "raman_active": true, "kinetic_energy": "O 61%, Si 39%", "motion": "stretches Si–O antisymmetrically"}, {"frequency_cm-1": 945, "symmetry": "Ag", "relative_intensity": null, "raman_active": true, "kinetic_energy": "O 73%, Si 27%", "motion": "stretches Si–O"}, {"frequency_cm-1": 949, "symmetry": "Bu (⊥ b)", "relative_intensity": 27, "raman_active": false, "kinetic_energy": "O 70%, Si 30%", "motion": "stretches Si–O antisymmetrically"}, {"frequency_cm-1": 955, "symmetry": "Bg", "relative_intensity": null, "raman_active": true, "kinetic_energy": "O 64%, Si 35%", "motion": "stretches Si–O"}, {"frequency_cm-1": 1115, "symmetry": "Au (∥ b)", "relative_intensity": 24, "raman_active": false, "kinetic_energy": "O 86%", "motion": "stretches Si–O antisymmetrically"}, {"frequency_cm-1": 1151, "symmetry": "Bu (⊥ b)", "relative_intensity": 14, "raman_active": false, "kinetic_energy": "O 81%, Si 19%", "motion": "stretches Si–O antisymmetrically"}]}, "ground_state": {"method": "r²SCAN", "program": "dft", "energy_above_hull_meV_per_atom": 0, "magnetic_order": "none"}, "notes_on_the_results": {"notes": ["The Born charges, as means over directions and each element's atoms, are 3.68 for Lu, 3.47 for Si and −2.04 for O. A line's dipole needn't follow from the mean Born charges, since their principal values run from −3.36 to −1.22 for O."]}, "run_times": {"this_property": ["r²SCAN DFPT Γ-point phonons, permittivity and Born charges with their ground state (22 atoms, 40 k-points, further k-points of its own for the field's response): 1.9 min on 16 vCPUs (Intel Xeon)."]}}